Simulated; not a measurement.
{"formula": "Cd2Ge2As3P", "space_group": "C2", "property": "point defect", "of": {"defect": "As vacancy", "site": ["As", "4c", 0.2505, 0.2608, 0.7244]}, "method": {"name": "r²SCAN+rVV10 supercell at one k-point, searched from several starting structures in PBEsol, corrected for its size, and set against HSE06's band edges", "program": "VASP 6.6.1, with our DFT code for the band edges and the permittivity, and pydefect 0.10.1 for the correction", "known_error": "Seven anion vacancies' levels were 0.6 eV from measured ones on average; formation energies were 0.5 eV off for Schottky and Frenkel pairs, nearly all in halides, and a like calculation of neutral oxygen vacancies was 0.8 eV off."}, "notes": ["Charges from +3 to −3 were calculated, in a supercell of 48 atoms whose images lie 10.9 Å apart. There, at one mean-value k-point, away from Γ, VASP relaxed 20 defect structures with PBEsol, and then, with r²SCAN+rVV10, the best at each charge that the defect held. A relaxation stops, often at its first step in the second functional, once it is predicted to gain under 4 meV more in the first or 8 meV in the second, and that gain is counted. One that runs out of steps may have up to 50 meV left. The size correction (after Kumagai and Oba) uses a static permittivity of 13.7 to 14.2 by axis, from our DFT code's perturbation theory with r²SCAN. That functional gives this crystal a direct gap of only 0.45 eV, so the permittivity is a rough one, from a coarse k-mesh that avoids the points of high symmetry. Of two sites it is on the one that is lowest at a charge of +3, by 0.05 eV in PBEsol. Its other charges were started only there, and on another site its levels may differ."], "caution": "Some of these results are doubtful; see the notes after them.", "structure": {"cell": {"a": 12.538, "b": 5.921, "c": 5.879, "beta": 117.47}, "sites": [["Cd", "4c", 0.1205, 0, 0.8608], ["Ge", "4c", 0.1236, 0.5125, 0.3781], ["As", "2a", 0, 0.2878, 0], ["As", "4c", 0.2505, 0.2608, 0.7244], ["P", "2b", 0, 0.7225, 0.5]], "relaxed_in": "r²SCAN+rVV10", "starting_structure": "a calculated one from the Open Quantum Materials Database"}, "values": {"host_band_gap_eV": 0.82, "stable_charges": [0, -1], "further_charges_may_be_stable": true, "transition_levels": [{"charges": "0/-1", "above_valence_band_eV": 0.18, "below_conduction_band_eV": 0.64, "kind": "probably a shallow acceptor"}], "formation_energy_with_fermi_level_at_valence_band_top_eV": {"+1": 1.86, "0": 1.79, "-1": 1.97, "-2": 3.2, "-3": 4.59}, "formation_energy_with_fermi_level_in_mid_gap_eV": 1.57, "growth_for_these_energies": {"favours_the_defect": "most", "chemical_potentials_from_elements_at_0_K_eV": {"As": -0.21}, "in_equilibrium_with": ["elemental Ge", "solid CdGeP₂ from the Materials Project", "solid Cd₃As₂ from the Materials Project"]}, "opposite_growth": {"chemical_potentials_from_elements_at_0_K_eV": {"As": -0.04}, "in_equilibrium_with": ["solid CdGeAs₂ from the Materials Project", "solid GeAs₂ from the Materials Project", "solid CdP₂ from the Materials Project"], "adds_to_formation_energy_eV": 0.17}, "unpaired_electrons": {"0": 1, "-1": 0}}, "ground_state": {"method": "r²SCAN+rVV10", "program": "our DFT code", "energy_above_hull_meV_per_atom": 2, "magnetic_order": "none"}, "notes_on_the_results": {"notes": ["Aligned by the mean electrostatic potential, HSE06's valence-band top lies 0.17 eV below r²SCAN+rVV10's, and its conduction-band bottom 0.20 eV above r²SCAN+rVV10's, whose gap is 0.44 eV with the supercell's settings. Unless it is said below, a deep level stays put while those edges move, so its depth changes by that edge's shift.", "No positive state was found to be stable in the gap (though the crossing (+1/0) lies only 0.06 eV inside the valence band). At a charge of 0 the hole has a wide orbital made of the band's own states, so that hole's energy is counted from the valence-band top, and moves with it from r²SCAN to HSE06.", "At a charge of 0, with one unpaired electron and 60% of the atoms' spin on two Ge, four As and one P, one Cd atom nearby moves 1.1 Å towards the site, and then has 2 As at 2.79 to 2.98 Å, 1 P at 2.80 Å and 2 Ge at 2.98 to 3.02 Å. At a charge of −1, its 2 nearest Ge (at first 2.43 Å away) move about 0.3 Å inwards, and its 2 nearest Cd (at first 2.63 Å away) move by 0.4 to 0.9 Å inwards.", "At a charge of +1 it or the atoms near it can rearrange, but the best such structure that was found misses being stable by 0.06 eV where it comes nearest: its 2 nearest Ge (at first 2.43 Å away) move by 0.1 to 0.4 Å inwards, and its 2 nearest Cd (at first 2.63 Å away) move about 0.05 Å outwards.", "These energies put the crystal 2 meV per atom above its competing phases of other formulas, which is within the functional's error, so it is taken as level with them, which narrows the chemical potentials' range or fixes them.", "The following capture's numbers are only for information, and aren't settled, since a carrier has a wide orbital, which so small a cell confines. At a charge of 0 the defect can capture an electron from the conduction-band bottom, which frees 0.64 eV. The atoms then move, by 7.2 amu^½ Å in mass-weighted distance, and give 0.07 eV to phonons, so the emission peaks at 0.57 eV. Of that relaxation, 0.02 eV is the correction for the cell's size, mostly for the ions' polarisation beyond it. The motion and its forces are only those within the cell. They relax too little within the cell for the phonons' energy to be told from noise, but by a classical estimate the band is 0.14 eV wide at half its height at 300 K. As it came, that energy is 29 meV, for a Huang–Rhys factor of 2.5, which is only for information. The two states' parabolas cross 1.1 eV up, which is the classical barrier to capture without light. Any error in HSE06's gap passes into these energies.", "The charge +1 would be stable if its energy weren't taken to move with the valence-band top from r²SCAN to HSE06. In our runs HSE06 gave about two thirds of such defects a positive charge, so any level near that band may be wrong, and +1 may be stable.", "The level (0/−1) is probably shallow, since nearly all of its depth is the correction for the cell's size. Only the nearest neighbours are listed, so longer bonds may be left out.", "The remaining notes are on the crystal's structure and ground state.", "In r²SCAN+rVV10, a gap as narrow as this crystal's is often half the real one, or less."]}, "run_times": {"this_property": ["Our DFT code, r²SCAN single point, 2 runs (8 atoms): 12 s (48 k-points) and 16 s (200 k-points) on 4 vCPUs (Intel Xeon 6975P-C).", "Our DFT code, r²SCAN single point with band energies, 3 runs (8 atoms): from 11 s (135 k-points, bands at 5 k-points) to 31 s (135 k-points, bands at 172 k-points) on 4 vCPUs, summing to 60 s.", "Our DFT code, HSE06 single point with band energies (8 atoms, 75 k-points, bands at 2 k-points): 69 s on 16 vCPUs (AMD EPYC).", "Our DFT code, r²SCAN DFPT permittivity and Born charges with their ground state (8 atoms, 50 k-points): 1.9 min on 16 vCPUs (AMD EPYC).", "Our DFT code, r²SCAN DFPT Γ-point phonons with their ground state (8 atoms, 50 k-points): 13 min on 16 vCPUs (AMD EPYC).", "pydefect, finite-size charge corrections, 23 runs: 2 to 3 s each on 4 vCPUs, summing to 57 s.", "Its runs, timed or not, include those on the perfect crystal, and any on an element, but not those behind its hull of competing phases."]}}